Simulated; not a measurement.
{"formula": "Cu5In", "space_group": "Cmmm", "property": "electric field gradients and quadrupole couplings", "method": {"name": "r²SCAN", "program": "dft", "known_error": "In our tests on 74 crystals, 83 quadrupole couplings of various elements lay typically 10% from the measured ones, and within 25% four times in five, though small ones can be far off."}, "notes": ["The gradients are for atoms at rest. Vzz is the tensor's principal value of largest size. A coupling is the size of eQVzz/h, for the isotope's tabulated quadrupole moment Q (Stone, IAEA, INDC(NDS)-0833, 2021). A site's number counts its element's sites in the structure's order.", "Spin–orbit coupling is left out, which can move the gradients at and beside In. In our tests it moved some heavy elements' by next to nothing, and Bi's in Bi₂Se₃ by over half."], "caution": "Some of these results are doubtful; see the notes after them.", "structure": {"cell": {"a": 3.812, "b": 10.857, "c": 3.78}, "sites": [["Cu", "2a", 0, 0, 0], ["Cu", "4i", 0, 0.3248, 0], ["Cu", "4j", 0, 0.1737, 0.5], ["In", "2c", 0.5, 0, 0.5]], "relaxed_in": "r²SCAN", "starting_structure": "a calculated one from the Alexandria database"}, "values": {"sites": {"Cu1": {"Vzz_1e21_V_per_m2": -2.06, "asymmetry": 0.01, "Vzz_axis": "along b", "isotope": "63Cu", "quadrupole_coupling_size_MHz": 11.0, "highest_NQR_line_MHz": 5.49}, "Cu2": {"Vzz_1e21_V_per_m2": -1.39, "asymmetry": 0.35, "Vzz_axis": "along a", "isotope": "63Cu", "quadrupole_coupling_size_MHz": 7.39, "highest_NQR_line_MHz": 3.77}, "Cu3": {"Vzz_1e21_V_per_m2": -1.37, "asymmetry": 0.52, "Vzz_axis": "along c", "isotope": "63Cu", "quadrupole_coupling_size_MHz": 7.31, "highest_NQR_line_MHz": 3.82}, "In": {"Vzz_1e21_V_per_m2": null}}}, "ground_state": {"method": "r²SCAN", "program": "dft", "energy_above_hull_meV_per_atom": 41, "magnetic_order": "none"}, "notes_on_the_results": {"notes": ["In 10²¹ V/m², Vzz comes out as +0.78 (asymmetry 0.91) at In. That isn't given as a value, since it changes much with the k-points.", "At Cu1, a coarser mesh of k-points changes the gradient by 8%.", "At Cu2, a coarser mesh of k-points changes the gradient by 6%.", "At Cu3, a coarser mesh of k-points changes the gradient by 10%.", "By Löwdin's projections, Cu1's d orbitals hold 9.78 electrons, and dxy + dx²−y² − (dxz + dyz)/2 − dz² is −0.04, with z along the axis of Vzz; Cu2's d orbitals hold 9.79 electrons, and dxy + dx²−y² − (dxz + dyz)/2 − dz² is −0.02, with z along the axis of Vzz; Cu3's d orbitals hold 9.79 electrons, and dxy + dx²−y² − (dxz + dyz)/2 − dz² is −0.02, with z along the axis of Vzz. These counts move charge from anions to cations, so they compare only between sites with like neighbours, and to about 0.03 electron. A positive imbalance makes Vzz more positive, but uneven p orbitals, which aren't counted, often outweigh it.", "Where the asymmetry is near 1, Vzz's sign and axis say little.", "The remaining notes are on the crystal's structure and ground state.", "Another structure of this formula, one from Alexandria in space group P-62m, lies 7 meV per atom below the crystal."]}, "run_times": {"this_property": ["r²SCAN single point with electric field gradients (6 atoms, 5,400 k-points): 27 s on 16 vCPUs (Intel Xeon).", "r²SCAN single point with electric field gradients (6 atoms, 2,304 k-points): 31 s on 4 vCPUs (AMD EPYC).", "r²SCAN single point (6 atoms, 1,200 k-points): 46 s on 4 vCPUs (Intel Xeon).", "Together these used 12 vCPU-minutes."]}}